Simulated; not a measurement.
{"formula": "Ge2TeSe", "space_group": "Pm", "property": "point defect", "of": {"defect": "Co on Ge's site", "site": ["Ge", "1b", 0.4645, 0.5, 0.4688]}, "method": {"name": "r²SCAN+rVV10 supercell at one k-point, searched from several starting structures in PBEsol, corrected for its size, and set against HSE06's band edges", "program": "VASP 6.6.1, with our DFT code for the band edges and the permittivity, and pydefect 0.10.1 for the correction", "known_error": "Twenty-nine levels of Ti to Cu, nearly all in tetrahedral semiconductors, were 0.2 eV from measured ones on average, but both in gaps of over 3.5 eV were 0.8 too high; formation energies were 0.5 eV off for Schottky and Frenkel pairs, nearly all in halides, and a like calculation of neutral oxygen vacancies was 0.8 eV off; those tests had no host whose gap r²SCAN closes."}, "notes": ["Where Co has a partly filled d or f shell, its levels are less sure, since r²SCAN misplaces such a shell.", "Only the nearest neighbours are listed, so longer bonds may be left out."], "caution": "Some of these results are doubtful; see the notes after them.", "structure": {"cell": {"a": 4.276, "b": 4.045, "c": 5.91, "beta": 94.32}, "sites": [["Ge", "1a", 0, 0, 0], ["Ge", "1b", 0.4645, 0.5, 0.4688], ["Te", "1a", 0.9223, 0, 0.5162], ["Se", "1b", 0.3965, 0.5, 0.03]], "relaxed_in": "r²SCAN+rVV10", "starting_structure": "an ordered model of a disordered alloy, made by putting other elements into a structure from the Materials Project or the Crystallography Open Database and relaxing it with the learned potential PET-OMat"}, "values": {"host_band_gap_eV": 0.2, "stable_charges": [0, -1], "further_charges_may_be_stable": true, "transition_levels": [{"charges": "0/-1", "above_valence_band_eV": null, "below_conduction_band_eV": null}], "formation_energy_with_fermi_level_at_valence_band_top_eV": {"0": null, "-1": 0.85}, "formation_energy_with_fermi_level_in_mid_gap_eV": 0.75, "growth_for_these_energies": {"favours_the_defect": "most", "chemical_potentials_from_elements_at_0_K_eV": {"Co": -0.63, "Ge": -0.07}, "in_equilibrium_with": ["the phases into which the crystal would decompose, in its place", "solid GeTe from Alexandria", "solid GeSe₂ from the Materials Project", "solid Co₂Ge₃Se₃ from the Materials Project"]}, "unpaired_electrons": {"-1": 2}}, "ground_state": {"method": "r²SCAN+rVV10", "program": "our DFT code", "energy_above_hull_meV_per_atom": 58, "magnetic_order": "none"}, "notes_on_the_results": {"notes": ["Charges from +3 to −1 were calculated, in a supercell of 48 atoms whose images lie 11.1 Å apart. There, at one mean-value k-point, away from Γ, VASP relaxed 25 defect structures with PBEsol, and then, with r²SCAN+rVV10, the best at each charge that the defect held. A relaxation stops, often at its first step in the second functional, once it is predicted to gain under 4 meV more in the first or 8 meV in the second, and that gain is counted. One that runs out of steps may have up to 50 meV left. The size correction (after Kumagai and Oba) uses a static permittivity of 37 to 99 by axis, from our DFT code's perturbation theory with r²SCAN. That functional gives this crystal next to no gap, so the permittivity is a rough one, from a coarse k-mesh that avoids the points of high symmetry. Of two sites it is on the one that is lowest at a charge of +1, by 0.44 eV in PBEsol. Its other charges were started only there, and on another site its levels may differ.", "Aligned by the mean electrostatic potential, HSE06's valence-band top lies 0.05 eV below r²SCAN+rVV10's, and its conduction-band bottom 0.13 eV above r²SCAN+rVV10's, whose gap is 0.03 eV with the supercell's settings. Since its bands meet or nearly do, r²SCAN+rVV10's edges needn't be the same states as HSE06's, so whatever rests on them is rough. Spin–orbit coupling is left out, and may narrow that gap by up to a few tenths of an eV. Unless it is said below, a deep level stays put while those edges move, so its depth changes by that edge's shift.", "The level (0/−1) isn't given: a further hole may well be held like the one before it, but this method can't show how deeply. It isn't known whether the defect can turn positive.", "At a charge of −1, with two unpaired electrons and 94% of the atoms' spin on one Co, it has 1 Se at 2.45 Å and 4 Te at 2.67 to 2.95 Å, where Ge had 1 Se at 2.59 Å and 4 Te at 2.81 to 3.10 Å.", "These energies put the crystal 58 meV per atom above its competing phases of other formulas, so it is taken as level with them, which narrows the chemical potentials' range or fixes them.", "These further numbers aren't settled. By r²SCAN+rVV10's own states, at +3, +2, +1, 0 and −1, (0/−1) lies 0.09 eV inside the valence band.", "These numbers aren't settled, and are only for information. With the Fermi level at the valence-band top, the formation energy came out at 0.85 eV or less at a charge of 0. A bound isn't a run's energy, but that of the next charge with a weakly bound carrier added.", "With the Fermi level at the valence-band top, the formation energy is 2.62 eV at a charge of +3. By these runs that charge is never stable, and in a larger cell the defect may not keep it.", "No growth is in equilibrium with so unstable a crystal. Its own atoms' chemical potentials are on average 0.06 eV higher than those that are used, and one element's may be several times that, which would shift the formation energies, but not the levels.", "The remaining notes are on the crystal's structure and ground state.", "The ground state's bands, in r²SCAN+rVV10, touch or overlap only slightly, and that functional can close a real gap."]}, "run_times": {"this_property": ["Our DFT code, r²SCAN single point, 2 runs (4 atoms): 5 s (90 k-points) and 8 s (350 k-points) on 4 vCPUs (AMD EPYC).", "Our DFT code, r²SCAN single point with band energies, 6 runs (4 atoms): from 6 s (216 k-points, bands at 20 k-points) to 15 s (216 k-points, bands at 339 k-points) on 4 vCPUs (AMD EPYC), summing to 53 s.", "Our DFT code, r²SCAN single point with band energies (4 atoms, 216 k-points, bands at 2,024 k-points): 24 s on 16 vCPUs (AMD EPYC).", "Our DFT code, HSE06 single point with band energies, 4 runs (4 atoms, 168 k-points): from 54 s (bands at 3 k-points) to 3.1 min (bands at 9 k-points) on 16 vCPUs, summing to 6.4 min.", "Our DFT code, r²SCAN DFPT permittivity and Born charges with their ground state (4 atoms, 72 k-points): 79 s on 4 vCPUs (AMD EPYC).", "Our DFT code, r²SCAN DFPT Γ-point phonons with their ground state (4 atoms, 72 k-points): 3.1 min on 4 vCPUs (AMD EPYC).", "pydefect, finite-size charge corrections, 28 runs: 2 to 4 s each on 4 vCPUs, summing to 77 s.", "Its runs, timed or not, include those on the perfect crystal, and any on an element, but not those behind its hull of competing phases."]}}